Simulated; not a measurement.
{"series": "Guests put into the same voids of amorphous MoN, in which only the guest changes", "guest": "Na", "host": "amorphous MoN", "what": "One extra Na atom, put in turn into each cell's roomiest void and the roomiest that lies 4.5 Å or more from that, and the lowest way that was found out of the place in which it comes to rest. That can be the site of a host atom, which it has pushed away. These are single hops, often uphill or with neighbours moving too, and not a path across the film.", "method": "Plane-wave PAW DFT in our DFT code, in neutral cells at the host's own lattice, with a Gaussian smearing of 0.1 eV and no vibrational terms. r²SCAN relaxed the atoms to about 0.025 eV/Å, and ran climbing-image elastic bands to 0.06, at the one k-point (¼, ¼, ¼) and without the program's default test that a top has only one unstable direction. Its energies are single points with a search for lower electronic states, on a shifted 2×2×2 mesh, with a smooth cutoff centred on 510 eV, and are extrapolated to no smearing. PBEsol and RPBE have the same structures, scaled to the host's volume in that functional, with no relaxation or search of their own, so a very low barrier can come out negative. They start from r²SCAN's state, or for a foreign guest from V to Ni afresh, with a moment on it.", "search": "The learned potential PET-MAD-S 1.6 let the guest fall, up to six times, to any lower state that it found within 2 Å or behind a barrier under 0.3 eV. It then pulled it in up to 16 directions until it rested in a well 2 Å or more away, and relaxed up to six of those paths. r²SCAN ran up to four of the lowest. From r²SCAN's start, another learned potential then made bands to up to 32 points around the guest, and r²SCAN ran up to three of the lowest. Where r²SCAN met a lower start, both searches proposed again from there, for up to six rounds in all. r²SCAN's lowest band from the last start that moves the guest 1.8 Å or more is given, with any that ends in a well preferred.", "definitions": "The solution energy is the cell's with the guest, less the host's and that of an atom of the guest's element. Where the host relaxed to a lower state once the guest was taken out, that state is the reference (host_settled_by_eV). The barrier is the path's top over its start, and the top over the element is the sum of those two. Any settling of the glass along the path counts in its top and end. Where the guest's resting place includes the chief moves of a still lower state, which the same cell reached once a guest was taken out in another run, that one is the reference (host_settled_in_another_run_by_eV). An element's reference is its crystal, relaxed in each functional: body-centred cubic Na. A rate is (kT/h) exp(−barrier/kT), with that prefactor assumed, for a guest that is already at the start. It ignores the hop back, and so is no rate of diffusion. Neighbours lie within 0.45 Å of the sum of the two covalent radii. Charges and volumes are Bader's, and are null where the program warned of unstable basins at or beside the guest, and for Be, whose charges proved erratic. Moments are Hirshfeld's, and in a host that is otherwise no magnet a small one on the cell alone may be an artefact. atoms_near lists those within 3.6 Å of the guest, by their x, y and z from it in Å. band is at the one k-point, and gives each image's distance of the guest from its start in Å, and its energy in eV. Of the other bands, an unfinished one was usually stopped as too high, so its top is no saddle, and one to no well ends under 0.05 eV below its top. band's_warnings are the program's own codes. estimated_change_at_a_relaxed_volume_eV comes from the pressures and the bulk modulus, and isn't included in any value.", "lab_check": "This missed its check. It rests on three loose measurements of Cu's activation energy, with a mark of 25% on average. The last probably includes the energy of solution, and our mean top over the element is 58% under it. We found no value that we could use for amorphous Ta–N, Ta–Si–N, Ti–Si–N, W–N or a carbide. In 32 scored cases in metallic glasses the same barrier was on average 53% off, and too low in all. So these single hops' barriers and rates shouldn't be taken for those of long-range diffusion. No solution energy was checked.", "known_errors": "Sites differ, so in nitrides and carbides a case's mean solution energy has a standard error of about 0.24 eV (34% of its typical size), and its mean barrier one of 0.23 eV (18%). In other hosts those are 0.16 eV (26%) and 0.18 eV (16%). A missed path leaves a barrier too high, and a missed site leaves a solution energy too high and usually its barrier too low. A settling of the glass that no run exposed counts as binding, and leaves a solution energy too low. The later rounds of the search lowered the first round's top by over 0.1 eV in 161 of 791 voids. In 5% of hops the motion across the top is chiefly the host's, so the barrier of the guest's own step may differ. In 15 cases, a search twice as hard from another seed moved 90 solution energies by a mean of 0.24 eV (31% of their mean size): 22 down and 14 up by over 0.1 eV, and at worst by 2.0. It moved 88 barriers by a mean of 0.29 eV (22% of their mean size): 22 down and 24 up by over 0.1 eV, and at worst by 2.5. It moved those 15 cases' mean barriers by a mean of 0.16 eV (12% of their mean size). Going from the one k-point to the mesh moved 1309 barriers of voids and vacancies by a mean of 0.05 eV (5% of their mean size), and a 3×3×3 mesh then moved 16 voids' barriers by a mean of 0.02 eV (1% of their mean size). VASP's r²SCAN, on the same structures, differed from 23 barriers by a mean of 0.005 eV (0.5% of their mean size). The test of a top's order left 13 voids' barriers unchanged, 12 of them in metallic glasses. Three more, in trial cells of nitrides, gave no comparison, as the repeat found a lower start. No larger cell was tried.", "the_host": {"cells": "3 periodic cells with no surface, chosen from four or five for a low energy and no strong Bragg peak, though so small a cell can be partly ordered or demixed. Learned potentials quenched them from the melt (NEP89, under 1 GPa, at about 400 K/ps; PET-MAD-S 1.6 at about 200 K/ps), with springs to keep hot anions from pairing. The learned PET-MAD-S 1.6 annealed each briefly and kept whichever of 430 or more local disturbances, swaps of unlike atoms among them, lowered it, and r²SCAN relaxed it to about zero stress. Such a glass can still settle further, and a deposited film can be more porous, less pure or crystalline.", "atoms_in_a_cell": {"Mo": 56, "N": 56}, "in_r²SCAN_without_spin": {"density_g_cm3": 7.95, "one_cell's_rough_bulk_modulus_GPa": 240, "states_at_the_Fermi_level_per_eV_and_atom": 0.39, "mean_Bader_charges_e": {"Mo": 1.4, "N": -1.4}}}, "over_the_voids": {"solution_energy_eV": {"count": 6, "mean": {"RPBE": 0.45}, "r²SCAN's_range": [-0.28], "r²SCAN's_standard_error": 0.14, "methods'_agreement_beyond_0.05_eV": {"on_each_member's_sign": {"agree": 3, "disagree": 2, "too_close_to_tell": 1}, "on_each_pair's_order": {"agree": 12, "disagree": 0, "too_close_to_tell": 3}}}, "barrier_eV": {"count": 6, "mean": {"r²SCAN": 1.19, "PBEsol": 1.12, "RPBE": 1.1}, "r²SCAN's_range": [0.11], "r²SCAN's_standard_error": 0.51, "methods'_agreement_beyond_0.05_eV": {"on_each_member's_sign": {"agree": 6, "disagree": 0}, "on_each_pair's_order": {"agree": 14, "disagree": 1}}}, "top_over_the_element_eV": {"count": 6, "mean": {"r²SCAN": 1.34, "PBEsol": 1.27, "RPBE": 1.55}, "r²SCAN's_range": [0.43], "r²SCAN's_standard_error": 0.46, "methods'_agreement_beyond_0.05_eV": {"on_each_member's_sign": {"agree": 6, "disagree": 0}, "on_each_pair's_order": {"agree": 12, "disagree": 1, "too_close_to_tell": 2}}}}, "voids": [{"cell": 1, "solution_energy_eV": {"r²SCAN": -0.28, "PBEsol": -0.38}, "barrier_eV": {"r²SCAN": 1.32, "PBEsol": 1.09, "RPBE": 1.27}, "top_over_the_element_eV": {"r²SCAN": 1.04, "PBEsol": 0.71, "RPBE": 1.31}, "end_over_start_eV": {"r²SCAN": 0.47, "PBEsol": 0.41, "RPBE": 0.47}, "log10_of_the_hop's_rate_per_s": {"100 °C": {"r²SCAN": -5.0, "PBEsol": -1.8, "RPBE": -4.2, "spread": 3.2}, "400 °C": {"r²SCAN": 3.3, "PBEsol": 5.0, "RPBE": 3.7, "spread": 1.7}}, "in_r²SCAN": {"start's_distance_from_the_void_Å": 0.3, "at_the_start": {"neighbours": {"Mo": {"count": 10, "shortest_Å": 2.75, "mean_Å": 3.21}, "N": {"count": 6, "shortest_Å": 2.2, "mean_Å": 2.39}}, "charge_e": 0.84, "volume_Å³": 6.8, "moment_μB": 0.0}, "host_atoms_displaced_over_1_Å_at_the_start": {"Mo": 1}, "rise_in_the_cell's_pressure_on_insertion_GPa": 0.88, "estimated_change_at_a_relaxed_volume_eV": {"solution_energy": -0.01, "barrier": 0.01}, "at_the_top": {"neighbours": {"Mo": {"count": 7, "shortest_Å": 2.58, "mean_Å": 3.02}, "N": {"count": 4, "shortest_Å": 2.19, "mean_Å": 2.31}}, "charge_e": 0.81, "volume_Å³": 7.0, "moment_μB": 0.0, "atoms_near": "N 0.28 -0.64 -2.07; N 0.00 2.09 -0.66; N 1.49 -1.56 0.64; Mo -1.43 -0.35 2.11; N -2.52 0.52 0.54; Mo 1.39 1.05 -2.04; Mo -0.04 -2.77 0.38; Mo -1.40 2.33 0.99; N -1.84 -2.01 1.17; N 2.58 1.52 -0.49; N 0.38 -0.24 3.02; Mo 2.00 -1.72 -1.74; N -2.41 1.61 -1.94; Mo 1.42 3.21 0.22; Mo -0.93 -2.36 -2.44"}, "moving_most_across_the_top": "the guest", "at_the_end": {"neighbours": {"Mo": {"count": 9, "shortest_Å": 2.9, "mean_Å": 3.16}, "N": {"count": 5, "shortest_Å": 2.15, "mean_Å": 2.28}}, "charge_e": 0.83, "volume_Å³": 6.7, "moment_μB": 0.0}, "jump_Å": 3.23, "neighbours_left_behind": 10, "other_atoms_that_moved_over_1_Å": ["N 2.0", "Mo 1.9", "N 1.5", "N 1.4"], "band": [[0.0, 0.0], [0.1, 0.83], [0.1, 0.45], [0.0, 0.66], [0.4, 0.67], [1.6, 1.31], [2.7, 0.8], [3.2, 0.59], [3.2, 0.73], [3.3, 0.71], [3.2, 0.51]], "other_bands'_tops_eV": ["1.31", "1.31", "1.31", "4.05 (unfinished)", "2.68 (unfinished)"], "moved_with_spin": false, "rise_in_the_cell's_pressure_from_start_to_top_GPa": -0.38}}, {"cell": 1, "solution_energy_eV": {"r²SCAN": 0.24, "PBEsol": 0.27, "RPBE": 0.61}, "barrier_eV": {"r²SCAN": 0.2, "PBEsol": 0.25, "RPBE": 0.25}, "top_over_the_element_eV": {"r²SCAN": 0.43, "PBEsol": 0.52, "RPBE": 0.86}, "end_over_start_eV": {"PBEsol": 0.19, "RPBE": 0.19}, "log10_of_the_hop's_rate_per_s": {"100 °C": {"r²SCAN": 10.2, "PBEsol": 9.5, "RPBE": 9.5, "spread": 0.7}, "400 °C": {"r²SCAN": 11.7, "PBEsol": 11.3, "RPBE": 11.3, "spread": 0.4}}, "in_r²SCAN": {"start's_distance_from_the_void_Å": 4.2, "at_the_start": {"neighbours": {"Mo": {"count": 9, "shortest_Å": 2.53, "mean_Å": 3.13}, "N": {"count": 5, "shortest_Å": 2.24, "mean_Å": 2.43}}, "charge_e": 0.81, "volume_Å³": 7.1, "moment_μB": 0.0, "atoms_near": "N 1.60 1.14 -1.08; N -0.07 -2.11 -0.95; N 1.04 1.54 1.60; Mo -1.01 -2.23 0.66; N -1.45 0.89 -1.90; N -2.08 -0.68 1.38; Mo -1.60 2.22 -0.50; Mo 2.73 0.73 0.65; N 0.21 -1.63 2.42; Mo 0.90 2.79 -0.14; Mo 0.42 1.56 -2.67; Mo -0.62 2.27 2.43; N -2.30 2.09 1.36; Mo 1.10 0.05 3.27; Mo 2.92 -0.09 -1.93; Mo 0.84 -2.07 -2.73; N 2.74 -0.62 2.19"}, "host_atoms_displaced_over_1_Å_at_the_start": {}, "rise_in_the_cell's_pressure_on_insertion_GPa": 1.14, "estimated_change_at_a_relaxed_volume_eV": {"solution_energy": -0.02, "barrier": 0.0}, "at_the_top": {"neighbours": {"Mo": {"count": 9, "shortest_Å": 2.49, "mean_Å": 3.13}, "N": {"count": 4, "shortest_Å": 2.08, "mean_Å": 2.34}}, "charge_e": 0.82, "volume_Å³": 7.0, "moment_μB": 0.0, "atoms_near": "N -1.84 -0.03 -0.99; N 0.43 -1.62 1.68; N 2.07 1.15 -0.13; Mo 2.08 -0.44 1.30; N 1.92 -1.59 -0.50; Mo -2.67 -0.06 0.69; Mo -0.86 -0.07 -2.77; N -1.42 0.37 2.51; N 1.19 1.33 2.32; N -0.11 2.89 -0.82; Mo 1.38 1.92 -1.90; Mo 1.09 2.75 0.79; N 0.13 -1.72 -2.57; Mo 1.95 -0.86 -2.46; N -2.48 -1.95 1.17; Mo -0.08 -0.82 3.38; Mo 0.91 -3.25 -1.19"}, "moving_most_across_the_top": "the guest", "at_the_end": {"neighbours": {"Mo": {"count": 8, "shortest_Å": 2.68, "mean_Å": 3.02}, "N": {"count": 4, "shortest_Å": 2.11, "mean_Å": 2.24}}, "charge_e": 0.8, "volume_Å³": 6.8, "moment_μB": 0.0}, "jump_Å": 3.32, "neighbours_left_behind": 10, "other_atoms_that_moved_over_1_Å": [], "band": [[0.0, 0.0], [0.6, 0.14], [1.4, 0.2], [1.9, 0.18], [2.6, 0.23], [3.0, 0.18], [3.3, 0.14]], "other_bands'_tops_eV": ["0.23", "0.20 (to no well)", "0.20 (to no well)", "3.50 (unfinished)"], "moved_with_spin": false, "rise_in_the_cell's_pressure_from_start_to_top_GPa": 0.01}}, {"cell": 2, "took_the_site_of_a_host_atom": "N", "doubts": ["Some of these results are doubtful; see the notes after them."], "solution_energy_eV": {"r²SCAN": 0.52, "PBEsol": 0.66, "RPBE": 0.89}, "barrier_eV": {"r²SCAN": 0.11, "PBEsol": 0.05, "RPBE": 0.14}, "top_over_the_element_eV": {"r²SCAN": 0.62, "PBEsol": 0.71, "RPBE": 1.03}, "end_over_start_eV": {"r²SCAN": 0.12, "PBEsol": 0.11}, "log10_of_the_hop's_rate_per_s": {"100 °C": {"r²SCAN": 11.5, "PBEsol": 12.2, "RPBE": 11.0, "spread": 1.2}, "400 °C": {"r²SCAN": 12.4, "PBEsol": 12.8, "RPBE": 12.1, "spread": 0.7}}, "host_settled_by_eV": {"r²SCAN": 1.33}, "in_r²SCAN": {"start's_distance_from_the_void_Å": 2.7, "at_the_start": {"neighbours": {"Mo": {"count": 7, "shortest_Å": 2.61, "mean_Å": 2.94}, "N": {"count": 6, "shortest_Å": 2.21, "mean_Å": 2.42}}, "charge_e": 0.82, "volume_Å³": 6.6, "moment_μB": 0.0, "atoms_near": "N 1.89 -1.03 -0.51; N -0.90 -2.11 -0.73; N -0.35 2.40 0.27; N -1.52 -0.34 1.92; N 0.14 1.23 -2.14; N 1.08 0.36 2.23; Mo -2.40 -1.00 0.21; Mo 2.47 0.30 1.01; Mo 1.85 0.22 -2.16; Mo -1.54 1.69 1.78; Mo -1.74 1.99 -1.22; N -2.62 0.19 -1.41; Mo 0.78 -2.93 -0.02; N 0.47 -2.41 1.92; N 2.60 1.78 -0.64; N 1.01 -1.42 -2.95; Mo 0.97 3.02 -1.59"}, "host_atoms_displaced_over_1_Å_at_the_start": {"Mo": 2, "N": 5}, "rise_in_the_cell's_pressure_on_insertion_GPa": 1.37, "estimated_change_at_a_relaxed_volume_eV": {"solution_energy": 0.02, "barrier": 0.0}, "at_the_top": {"neighbours": {"Mo": {"count": 8, "shortest_Å": 2.55, "mean_Å": 3.0}, "N": {"count": 5, "shortest_Å": 2.12, "mean_Å": 2.26}}, "charge_e": 0.81, "volume_Å³": 6.4, "moment_μB": 0.0, "atoms_near": "N -0.77 -1.95 0.28; N 0.42 1.69 -1.27; N 2.05 -0.65 0.49; N -2.25 0.46 -0.31; N 1.16 -1.00 -1.97; Mo 2.17 0.65 -1.18; Mo -2.11 -0.76 1.30; Mo -1.48 2.34 -0.21; N -0.06 2.66 1.25; Mo 0.97 -2.64 0.99; Mo 2.40 0.71 1.98; Mo -0.40 -2.68 -1.72; Mo -1.06 1.66 2.71; Mo -2.80 -0.92 -1.61; N -1.31 -1.19 -2.89; N -1.37 -0.22 3.10; N 0.99 0.71 3.22; N 2.84 2.19 0.35"}, "moving_most_across_the_top": "the guest", "at_the_end": {"neighbours": {"Mo": {"count": 8, "shortest_Å": 2.62, "mean_Å": 2.95}, "N": {"count": 6, "shortest_Å": 2.09, "mean_Å": 2.26}}, "charge_e": 0.81, "volume_Å³": 6.0, "moment_μB": 0.0, "cell's_moment_μB": 0.3}, "jump_Å": 2.06, "neighbours_left_behind": 6, "other_atoms_that_moved_over_1_Å": [], "band": [[0.0, 0.0], [0.1, 0.08], [0.1, 0.04], [0.5, 0.12], [1.1, 0.19], [1.8, 0.13], [2.1, 0.11]], "other_bands'_tops_eV": ["5.99", "0.42 (unfinished)", "2.43 (unfinished)", "2.60 (unfinished)"], "moved_with_spin": false, "rise_in_the_cell's_pressure_from_start_to_top_GPa": 0.0}, "notes_on_the_results": {"doubts": ["The end lies under 0.05 eV below the top, on the band or in the single points, so the guest may fall straight back.", "The host settled by 1.3 eV around this guest, so its cell is no longer quite the one that other guests met."]}}, {"cell": 2, "barrier_eV": {"PBEsol": 3.51, "RPBE": 3.09}, "end_over_start_eV": {"PBEsol": 3.16, "RPBE": 2.66}, "log10_of_the_hop's_rate_per_s": {"100 °C": {"r²SCAN": -34.2, "PBEsol": -34.6, "RPBE": -28.8, "spread": 5.8}, "400 °C": {"r²SCAN": -13.0, "PBEsol": -13.2, "RPBE": -10.0, "spread": 3.2}}, "host_settled_in_another_run_by_eV": {"r²SCAN": 0.24}, "in_r²SCAN": {"start's_distance_from_the_void_Å": 1.8, "at_the_start": {"neighbours": {"Mo": {"count": 11, "shortest_Å": 2.89, "mean_Å": 3.29}, "N": {"count": 7, "shortest_Å": 2.22, "mean_Å": 2.48}}, "charge_e": 0.85, "volume_Å³": 7.1, "moment_μB": 0.0, "cell's_moment_μB": 0.5, "atoms_near": "N 0.28 1.82 -1.23; N 1.83 0.86 1.23; N 0.63 -1.68 1.57; N -2.24 0.68 -0.72; N 2.06 -1.06 -1.01; N -1.31 0.86 2.19; N -1.15 -1.93 -1.53; Mo -0.23 -2.88 0.11; N -1.84 -1.97 1.27; Mo -0.71 -0.96 2.85; Mo 2.06 2.33 -0.44; Mo -2.97 -0.30 0.98; Mo -1.54 2.47 -1.23; Mo 0.64 -1.95 -2.48; Mo 3.43 -0.18 0.09; Mo 0.79 1.41 3.07; Mo 2.11 -0.87 2.68; Mo -2.49 -0.62 -2.42"}, "host_atoms_displaced_over_1_Å_at_the_start": {"Mo": 4, "N": 2}, "rise_in_the_cell's_pressure_on_insertion_GPa": 0.26, "estimated_change_at_a_relaxed_volume_eV": {"solution_energy": 0.0, "barrier": -0.08}, "at_the_top": {"neighbours": {"Mo": {"count": 9, "shortest_Å": 2.61, "mean_Å": 3.08}, "N": {"count": 4, "shortest_Å": 2.14, "mean_Å": 2.3}}, "charge_e": 0.82, "volume_Å³": 7.1, "moment_μB": 0.0, "cell's_moment_μB": 0.3, "atoms_near": "N -2.00 0.30 -0.69; N -0.25 1.05 2.05; N 2.05 1.13 0.36; N 1.23 -1.79 -0.97; Mo 2.50 -0.74 0.23; Mo -1.16 2.42 -0.91; Mo 0.23 -2.91 0.35; Mo -1.90 1.61 1.62; N 1.65 -2.00 1.73; Mo 1.58 1.28 2.38; Mo -2.88 -1.21 0.31; N 0.43 0.79 -3.13; N -1.54 -2.62 1.29; Mo -2.16 -0.91 -2.36; Mo 1.30 -1.00 -2.91; Mo 1.42 3.14 0.15; N -0.61 3.31 0.81; N -2.75 -0.14 2.12; N 3.05 -0.11 -1.80"}, "moving_most_across_the_top": "the guest", "at_the_end": {"neighbours": {"Mo": {"count": 11, "shortest_Å": 2.75, "mean_Å": 3.16}, "N": {"count": 5, "shortest_Å": 2.18, "mean_Å": 2.37}}, "charge_e": 0.82, "volume_Å³": 6.7, "moment_μB": 0.0, "cell's_moment_μB": 0.4}, "jump_Å": 3.82, "neighbours_left_behind": 13, "other_atoms_that_moved_over_1_Å": ["Mo 2.0", "Mo 1.5", "N 1.0"], "band": [[0.0, 0.0], [0.0, 0.39], [0.1, 0.65], [0.1, 1.05], [0.1, 1.07], [0.7, 2.08], [1.5, 3.06], [2.2, 3.31], [3.0, 3.39], [3.6, 3.21], [3.8, 2.91]], "other_bands'_tops_eV": ["4.03 (unfinished)"], "proposed_paths_that_gave_no_band": 1, "moved_with_spin": false, "rise_in_the_cell's_pressure_from_start_to_top_GPa": 2.4}}, {"cell": 3, "solution_energy_eV": {"PBEsol": -0.16, "RPBE": 0.29}, "barrier_eV": {"r²SCAN": 1.31, "PBEsol": 1.33, "RPBE": 1.13}, "top_over_the_element_eV": {"r²SCAN": 1.16, "PBEsol": 1.17, "RPBE": 1.42}, "end_over_start_eV": {"r²SCAN": 0.41, "PBEsol": 0.18, "RPBE": 0.24}, "log10_of_the_hop's_rate_per_s": {"100 °C": {"r²SCAN": -4.8, "PBEsol": -5.0, "RPBE": -2.4, "spread": 2.6}, "400 °C": {"r²SCAN": 3.3, "PBEsol": 3.2, "RPBE": 4.7, "spread": 1.5}}, "host_settled_in_another_run_by_eV": {"r²SCAN": 0.25}, "in_r²SCAN": {"start's_distance_from_the_void_Å": 0.4, "at_the_start": {"neighbours": {"Mo": {"count": 10, "shortest_Å": 2.85, "mean_Å": 3.16}, "N": {"count": 6, "shortest_Å": 2.22, "mean_Å": 2.4}}, "charge_e": 0.84, "volume_Å³": 6.7, "moment_μB": 0.0, "cell's_moment_μB": 0.3, "atoms_near": "N -1.15 0.26 1.88; N -0.36 -1.49 -1.66; N 1.14 1.18 -1.56; N 1.70 1.09 1.20; N 2.17 -1.28 -0.63; N -1.22 2.42 0.19; N -0.42 -2.54 1.16; Mo -2.28 -1.55 0.72; Mo 0.82 2.75 -0.20; N -2.80 -0.30 -0.84; Mo 2.81 0.70 -0.53; Mo 0.83 -2.80 -0.40; Mo -2.72 1.16 0.79; Mo 1.06 -0.52 -2.84; Mo 0.44 1.66 2.72; Mo -0.67 -1.45 3.00; Mo -2.07 -0.84 -2.78"}, "host_atoms_displaced_over_1_Å_at_the_start": {"Mo": 1, "N": 1}, "rise_in_the_cell's_pressure_on_insertion_GPa": 0.29, "estimated_change_at_a_relaxed_volume_eV": {"solution_energy": -0.01, "barrier": -0.03}, "at_the_top": {"neighbours": {"Mo": {"count": 10, "shortest_Å": 2.95, "mean_Å": 3.2}, "N": {"count": 7, "shortest_Å": 2.24, "mean_Å": 2.49}}, "charge_e": 0.84, "volume_Å³": 7.1, "moment_μB": 0.0, "cell's_moment_μB": 0.8}, "moving_most_across_the_top": "Mo, 3.1 Å from the guest", "at_the_end": {"neighbours": {"Mo": {"count": 9, "shortest_Å": 2.97, "mean_Å": 3.28}, "N": {"count": 6, "shortest_Å": 2.21, "mean_Å": 2.45}}, "charge_e": 0.85, "volume_Å³": 7.5, "moment_μB": 0.0}, "jump_Å": 2.6, "neighbours_left_behind": 10, "other_atoms_that_moved_over_1_Å": ["Mo 2.5", "Mo 1.3", "N 1.1", "N 1.1"], "band": [[0.1, 0.03], [0.3, 0.19], [0.7, 0.78], [1.0, 1.38], [1.5, 0.79], [1.4, 0.88], [1.4, 0.82], [1.3, 0.69], [1.4, 0.71], [1.9, 0.56], [2.6, 0.28]], "other_bands'_tops_eV": ["4.22 (unfinished)", "5.40 (unfinished)", "2.34 (unfinished)"], "moved_with_spin": false, "rise_in_the_cell's_pressure_from_start_to_top_GPa": 0.58}}, {"cell": 3, "log10_of_the_hop's_rate_per_s": {"100 °C": {"r²SCAN": 3.4, "PBEsol": 6.4, "RPBE": 3.1, "spread": 3.3}, "400 °C": {"r²SCAN": 7.9, "PBEsol": 9.6, "RPBE": 7.7, "spread": 1.9}}, "host_settled_in_another_run_by_eV": {"r²SCAN": 0.25}, "in_r²SCAN": {"start's_distance_from_the_void_Å": 0.5, "at_the_start": {"neighbours": {"Mo": {"count": 9, "shortest_Å": 2.83, "mean_Å": 3.09}, "N": {"count": 7, "shortest_Å": 2.17, "mean_Å": 2.46}}, "charge_e": 0.82, "volume_Å³": 6.7, "moment_μB": 0.0, "atoms_near": "N 0.47 -2.12 -0.15; N 1.05 1.98 -0.29; N -1.74 1.09 -1.18; N -0.83 1.54 1.71; N 1.11 -0.06 -2.32; N 2.51 -0.42 0.46; N -2.63 -0.55 0.82; Mo -0.84 2.70 -0.14; Mo 1.19 1.97 1.68; Mo 2.10 -1.37 -1.36; Mo -2.52 -0.77 -1.20; Mo -1.22 -1.55 2.14; N -1.08 -1.57 -2.47; Mo 0.91 2.04 -2.27; Mo -0.87 0.44 -3.12; Mo 2.34 -1.15 2.16"}, "host_atoms_displaced_over_1_Å_at_the_start": {"N": 3}, "rise_in_the_cell's_pressure_on_insertion_GPa": 2.73, "estimated_change_at_a_relaxed_volume_eV": {"solution_energy": -0.21, "barrier": 0.12}, "at_the_top": {"neighbours": {"Mo": {"count": 9, "shortest_Å": 2.81, "mean_Å": 3.06}, "N": {"count": 6, "shortest_Å": 2.1, "mean_Å": 2.38}}, "charge_e": 0.82, "volume_Å³": 6.5, "moment_μB": 0.0, "atoms_near": "N 0.05 -2.08 0.31; N 0.94 1.97 -0.06; N -1.86 1.02 -0.91; N 2.41 -0.34 0.67; N -0.89 1.41 1.96; N 1.03 -0.04 -2.39; Mo 2.00 -1.88 -0.59; Mo -0.98 2.64 0.17; Mo 1.09 1.84 1.91; Mo -2.65 -0.83 -0.93; Mo 0.80 1.97 -2.03; N -1.22 -1.63 -2.17; N -2.75 -0.67 1.07; Mo -1.03 0.37 -2.87; Mo -1.25 -1.67 2.26; Mo 2.26 -1.32 2.28; Mo -0.22 -3.27 -1.29"}, "moving_most_across_the_top": "Mo, 2.8 Å from the guest", "at_the_end": {"neighbours": {"Mo": {"count": 8, "shortest_Å": 2.58, "mean_Å": 3.11}, "N": {"count": 5, "shortest_Å": 2.17, "mean_Å": 2.33}}, "charge_e": 0.82, "volume_Å³": 6.7, "moment_μB": 0.0}, "jump_Å": 2.17, "neighbours_left_behind": 8, "other_atoms_that_moved_over_1_Å": ["Mo 1.4", "N 1.2"], "band": [[0.0, 0.0], [0.3, 0.75], [0.6, 0.49], [1.0, 0.33], [1.2, 0.43], [1.5, 0.28], [2.2, -0.03]], "other_bands'_tops_eV": ["0.75", "1.22 (unfinished)", "2.01 (unfinished)", "2.32 (unfinished)"], "moved_with_spin": false, "rise_in_the_cell's_pressure_from_start_to_top_GPa": -1.18}}], "run_times": ["a search for paths on the learned potential PET-MAD-S 1.6 (113 atoms): 2,923 s on 16 vCPUs (AMD EPYC).", "r²SCAN relaxations and elastic bands in our DFT code, for a guest in a void, 18 runs (113 atoms): 16 to 135 s each on one H100.", "searches for saddles and their ends with a learned potential, and not DFT, 8 runs (113 atoms): 26 to 165 s each on one shared H100.", "a search for paths on the learned potential PET-MAD-S 1.6, 4 runs (113 atoms): 1,412 to 1,772 s each on 4 vCPUs (AMD EPYC).", "searches for lower electronic states, and single points in r²SCAN, PBEsol and RPBE, in our DFT code, 8 runs (112 to 113 atoms): 43 to 135 s each on one H100.", "r²SCAN relaxation of an element's crystal in our DFT code (1 atoms): 8 s on 8 vCPUs (AMD EPYC).", "PBEsol relaxation of an element's crystal in our DFT code (1 atoms): 6 s on 8 vCPUs (AMD EPYC).", "RPBE relaxation of an element's crystal in our DFT code (1 atoms): 7 s on 8 vCPUs (AMD EPYC).", "searches for lower electronic states, and single points in r²SCAN, PBEsol and RPBE, in our DFT code, 2 runs (112 atoms): 28 to 36 s each on one H200."]}